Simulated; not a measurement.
{"formula": "MgVB4", "space_group": "P6/mmm", "property": "altermagnetism and spin splitting", "method": {"name": "r²SCAN", "program": "dft", "known_error": "Its classing of a given order agreed with a second analysis for all 137 antiferromagnets in our tests, so it is as sure as the calculated order and structure."}, "notes": ["The remaining notes are on the crystal's structure and ground state.", "A non-collinear magnetic order, of which none was calculated, may be lower.", "r²SCAN can give a metal moments that are too large, or that the real one lacks, and can choose the wrong order."], "values": {"is_altermagnet": false, "largest_spin_moment_within_a_sphere_μB": 0.82}, "structure": {"cell": {"a": 2.994, "c": 6.737}, "sites": [["Mg", "1a", 0, 0, 0], ["V", "1b", 0, 0, 0.5], ["B", "4h", "1/3", "2/3", 0.2694]], "relaxed_in": "r²SCAN", "starting_structure": "a calculated one, made by putting other elements into a structure from the Materials Project or the Crystallography Open Database and relaxing it with the learned potential PET-OMat"}, "ground_state": {"method": "r²SCAN", "program": "dft", "energy_above_hull_meV_per_atom": 14, "magnetic_order": "antiferromagnetic"}, "notes_on_the_results": {"notes": ["In the calculated order, spins are opposed in 2/3 of the V–V pairs at 2.99 Å. The real crystal's pattern can be another.", "It isn't an altermagnet, since a translation takes one spin's atoms to the other's, which makes the two spins' bands the same at every k-point. None of the orders that were searched is one."]}}